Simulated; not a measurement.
{"formula": "Ag3NiSb3S8", "space_group": "R-3m", "property": "Bader charges", "method": {"name": "r²SCAN, with Bader's analysis of the density", "program": "our DFT code", "known_error": "In our tests on over 100 crystals, our DFT code's and VASP's mean charges of an element differed by 0.01 e in the median, and by about 0.3 e at most, in perchlorates, where our DFT code's match a calculation with all the electrons."}, "notes": ["A Bader charge is not an oxidation state: in a salt it's usually smaller, and in an alloy it also counts how the atoms share the space.", "Our own script averages the atoms' charges, and gives any maximum of the density on a bond between two like atoms of a non-metal or metalloid to those atoms.", "Electrons between the atoms, as in an electride, count as an atom's unless the density has a maximum there.", "The values leave out spin–orbit coupling.", "The remaining notes are on the crystal's structure and ground state.", "Without a U, r²SCAN can turn an insulating sulfide or selenide with moments into a metal, as r²SCAN did GaV₄S₈ in our tests, though most such metals had no gap in HSE06 either.", "r²SCAN can give a metal moments that are too large, or that the real one lacks, and can choose the wrong order."], "structure": {"cell": {"a": 7.536, "c": 18.949}, "sites": [["Ag", "9d", 0.5, 0, 0.5], ["Ni", "3a", 0, 0, 0], ["Sb", "9e", 0.5, 0, 0], ["S", "6c", 0, 0, 0.2492], ["S", "18h", 0.1544, 0.8456, 0.0767]], "relaxed_in": "r²SCAN", "starting_structure": "a calculated one from the Alexandria database"}, "values": {"mean_charges_e": {"Ag": 0.52, "Ni": 0.89, "Sb": 1.32, "S": -0.8}, "mean_basin_volumes_Å3": {"Ag": 17.9, "Ni": 10.9, "Sb": 18.7, "S": 23.6}}, "ground_state": {"method": "r²SCAN", "program": "our DFT code", "energy_above_hull_meV_per_atom": 80, "magnetic_order": "antiferromagnetic"}, "run_times": {"this_property": ["Our DFT code, r²SCAN single point with Bader charges (30 atoms, 216 k-points, spin-polarised): 2.4 min on 16 vCPUs (AMD EPYC)."]}}